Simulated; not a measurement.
{"formula": "Rh4PdPt2", "space_group": "R-3m", "property": "relaxed structure and formation energy", "method": {"name": "r²SCAN", "program": "dft", "known_error": "On alloys and other crystals with few anions or none in our tests, it missed measured formation enthalpies by 0.05 eV per atom and volumes by 1.5% on average. Its competing phases and elements may have used any of our builds. Put on one zero, their energies agreed within 0.13 meV per atom in nine of ten, but about one magnetic run in fifty ended in another state."}, "notes": ["A learned potential took the relaxation's first steps, and DFT finished it. No distortion of lower symmetry was looked for, except any that an order of spins or orbitals brings, so the crystal may be unstable against one.", "The values with spin–orbit coupling rest on a further run, with no atom moved and the spins started along c. All the others leave it out.", "The hull is built from a list of measured and predicted phases of these elements, in the same method. Most of those were relaxed by a learned potential and then loosely by DFT, which in a few left the potential's cell as it was.", "In our tests the cohesive energies of 22 transition metals missed by 0.4 eV per atom on average, and a compound carries its elements' errors in proportion.", "The states at the Fermi level are averaged over about 0.1 eV.", "A label such as Rh1 counts that element's sites, in the structure's order.", "The formation energy is relative to fcc Rh, fcc Pd (ferromagnetic in r²SCAN, unlike the real metal; the moments lower that metal by about 10 meV per Pd atom) and fcc Pt.", "Our list of phases has no other structure of this formula, so none was compared.", "The magnetic orders were compared without spin–orbit coupling, which is strong on Rh, and can change which is lowest."], "caution": "Some of these results are doubtful; see the notes after them.", "structure": {"cell": {"a": 2.728, "c": 46.787}, "sites": [["Rh", "6c", 0, 0, 0.1439], ["Rh", "6c", 0, 0, 0.2857], ["Pd", "3a", 0, 0, 0], ["Pt", "6c", 0, 0, 0.429]], "relaxed_in": "r²SCAN", "before_relaxation": {"source": "a calculated one from the Alexandria database", "space_group": "R-3m", "cell": {"a": 2.755, "c": 47.181}, "sites": [["Rh", "6c", 0, 0, 0.1437], ["Rh", "6c", 0, 0, 0.2857], ["Pd", "3a", 0, 0, 0], ["Pt", "6c", 0, 0, 0.4288]]}}, "values": {"formation_energy_eV_per_atom": 0.024, "energy_above_hull_meV_per_atom": 50, "cohesive_energy_eV_per_atom": 5.29, "band_gap_eV": 0.0, "states_at_fermi_level_per_eV_per_atom": 1.46, "unenhanced_sommerfeld_coefficient_mJ_per_K2_per_mol_of_atoms": 3.44, "density_g_per_cm3": 15.0, "volume_Å3_per_atom": 14.36, "magnetic_order": "ferromagnetic", "kind_of_order_is_decided_in_this_method": false, "net_moment_μB_per_formula_unit": 1.07, "formation_energy_with_spin_orbit_eV_per_atom": 0.02, "band_gap_with_spin_orbit_eV": 0.0, "states_at_fermi_level_with_spin_orbit_per_eV_per_atom": 1.43, "dimensions_of_bonding": 3, "is_polar": false, "nearest_neighbours_Å": {"Rh–Rh": 2.65, "Pd–Pd": 2.73, "Pt–Pt": 2.73}, "neighbours": {"Rh1": "9 Rh (3 at 2.65 and 6 at 2.73 Å) and 3 Pt at 2.75 Å [cuboctahedron]", "Rh2": "6 Rh at 2.73 Å, 3 Pd at 2.73 Å and 3 Pt at 2.74 Å [cuboctahedron]", "Pd": "6 Pd at 2.73 Å and 6 Rh at 2.73 Å [cuboctahedron]", "Pt": "6 Pt at 2.73 Å and 6 Rh (3 at 2.74 and 3 at 2.75 Å) [cuboctahedron]"}, "lowest_mixture_of_other_formulas": [{"formula": "Rh3Pt", "space_group": "I4/mmm", "share_of_atoms": 0.762, "formation_energy_eV_per_atom": -0.023, "structure_is_from": "the Materials Project"}, {"formula": "Pd5Pt3", "space_group": "R-3m", "share_of_atoms": 0.191, "formation_energy_eV_per_atom": -0.035, "structure_is_from": "Alexandria"}, {"formula": "PdPt", "space_group": "R-3m", "share_of_atoms": 0.048, "formation_energy_eV_per_atom": -0.04, "structure_is_from": "the Materials Project"}], "energy_above_that_mixture_meV_per_atom": 50}, "notes_on_the_results": {"notes": ["The magnetic order is undecided, since the lowest states are too close to rank with confidence. DFT often gives a metal weak moments that the real one lacks, so this one's may not be real."]}, "run_times": {"relaxation_and_ground_state": ["The learned potential PET-MAD, first guess at the structure, which DFT may not use (7 atoms): 11 s on 4 vCPUs (AMD EPYC).", "r²SCAN single point, 11 runs: from 8 s (7 atoms, 338 k-points, light settings) to 29 s (7 atoms, 338 k-points, spin-polarised, light settings) on 4 vCPUs (AMD EPYC), summing to 3.2 min.", "r²SCAN single point, 8 runs (spin-polarised): from 13 s (7 atoms, 1,600 k-points, light settings) to 34 s (14 atoms, 200 k-points, light settings) on 16 vCPUs (AMD EPYC), summing to 2.6 min.", "r²SCAN relaxation, 4 runs (spin-polarised): from 12 s (7 atoms, 392 k-points, 5 steps) to 44 s (14 atoms, 625 k-points, 5 steps) on 16 vCPUs (AMD EPYC), summing to 1.7 min.", "r²SCAN single point, 4 runs (spin-polarised, light settings): from 24 s (14 atoms, 196 k-points) to 5.0 min (28 atoms, 400 k-points) on 16 vCPUs (AMD EPYC), summing to 6.3 min.", "r²SCAN single point with band energies (7 atoms, 1,250 k-points, bands at 266 k-points, spin-polarised): 28 s on 16 vCPUs (AMD EPYC).", "r²SCAN single point with density of states (7 atoms, 256 k-points, 2,048-point k-mesh for the density of states, spin-polarised): 11 s on 16 vCPUs (AMD EPYC).", "r²SCAN+SOC single point with density of states (7 atoms, 256 k-points, 2,048-point k-mesh for the density of states): 29 s on 16 vCPUs (AMD EPYC).", "Together these used 3.4 vCPU-hours."]}}